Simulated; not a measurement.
{"formula": "RbTbZnTe3", "space_group": "Cmcm", "property": "electric field gradients and quadrupole couplings", "method": {"name": "r²SCAN+rVV10", "program": "our DFT code", "known_error": "In our tests on 74 crystals, 83 quadrupole couplings of various elements lay typically 10% from the measured ones, and within 25% four times in five, though small ones can be far off."}, "notes": ["The gradients are for atoms at rest. Vzz is the tensor's principal value of largest size. A coupling is the size of eQVzz/h, for the isotope's tabulated quadrupole moment Q (Stone, IAEA, INDC(NDS)-0833, 2021). A site's number counts its element's sites in the structure's order.", "Spin–orbit coupling is left out, which can move the gradients at and beside Te. In our tests it moved some heavy elements' by next to nothing, and Bi's in Bi₂Se₃ by over half.", "Any hyperfine field from the 4f moments of Tb is left out.", "The remaining notes are on the crystal's structure and ground state.", "Tb is calculated as trivalent, with its 4f electrons held in the core, so their moment and levels are left out. Its PAW file is pslibrary's, regenerated with an added f projector that was set by agreement with VASP.", "The gap in r²SCAN+rVV10 is typically 20 to 30% too narrow, by our tests.", "With spin–orbit coupling a gap in r²SCAN+rVV10 is usually too narrow, so it needn't be nearer the real one than the gap without.", "The ground state's values with spin–orbit coupling are our DFT code's without it, plus the changes that VASP finds in r²SCAN, since our DFT code can't add it with our PAW files that hold 4f electrons in the core."], "caution": "The crystal's structure or ground state is in some doubt; see the notes after the results.", "values": {"sites": {"Rb": {"Vzz_1e21_V_per_m2": 0.36, "asymmetry": 0.71, "isotope": "87Rb", "quadrupole_coupling_size_MHz": 1.15, "highest_NQR_line_MHz": 0.622}, "Tb": {"Vzz_1e21_V_per_m2": null}, "Zn": {"Vzz_1e21_V_per_m2": -2.73, "asymmetry": 0.59, "Vzz_axis": "along c", "isotope": "67Zn", "quadrupole_coupling_size_MHz": 8.05, "highest_NQR_line_MHz": 2.28}, "Te1": {"Vzz_1e21_V_per_m2": 16.3, "asymmetry": 0.69}, "Te2": {"Vzz_1e21_V_per_m2": 24.0, "asymmetry": 0.0}}}, "structure": {"cell": {"a": 4.382, "b": 15.953, "c": 11.621}, "sites": [["Rb", "4c", 0, 0.2527, 0.25], ["Tb", "4a", 0, 0, 0], ["Zn", "4c", 0, 0.5388, 0.25], ["Te", "4c", 0, 0.9356, 0.25], ["Te", "8f", 0, 0.3711, 0.56]], "relaxed_in": "r²SCAN+rVV10", "starting_structure": "a calculated one from the Open Quantum Materials Database"}, "ground_state": {"method": "r²SCAN+rVV10", "program": "our DFT code", "energy_above_hull_meV_per_atom": 0, "magnetic_order_without_4f_moments": "none"}, "notes_on_the_results": {"notes": ["In 10²¹ V/m², Vzz comes out as +5.97 (asymmetry 0.27) at Tb. That isn't given as a value, since the 4f electrons are frozen as a round shell, which leaves out their own gradient.", "The remaining notes are on the crystal's structure and ground state.", "The ground state's band edges weren't searched for again with spin–orbit coupling, so its gap with that may be too wide."]}, "run_times": {"this_property": ["Our DFT code, r²SCAN+rVV10 single point with electric field gradients (12 atoms, 120 k-points): 35 s on 4 vCPUs (AMD EPYC)."]}}